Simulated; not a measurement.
{"formula": "LiMnInCl6", "space_group": "P4_2nm", "property": "relaxed structure and formation energy", "method": {"name": "r²SCAN+U (U = 1.7 eV on Mn)", "program": "dft", "known_error": "On oxides and halides with a U in our tests, it missed measured formation enthalpies by 0.03 eV per atom and volumes by 1% on average. Its competing phases and elements may have used any of our builds. Put on one zero, their energies agreed within 0.13 meV per atom in nine of ten, but about one magnetic run in fifty ended in another state."}, "notes": ["A learned potential took the relaxation's first steps, and DFT finished it. No distortion of lower symmetry was looked for, except any that an order of spins or orbitals brings, so the crystal may be unstable against one.", "The hull is built from a list of measured and predicted phases of these elements, in the same method. Most of those were relaxed by a learned potential and then loosely by DFT, which in a few left the potential's cell as it was.", "The energies of the metals with a U, and of O₂, F₂ and Cl₂, each have a shift that is fitted to measured formation enthalpies.", "A label such as Cl1 counts that element's sites, in the structure's order.", "The formation energy is relative to bcc Li, Mn's fitted energy, tetragonal In and Cl₂'s fitted energy.", "Our list of phases has no other structure of this formula, so none was compared.", "Its gap is called direct or indirect in the zone of the magnetic cell, which is twice as large as the crystal's primitive cell and folds its bands.", "In our tests on five chlorides and bromides, the gap in r²SCAN with a U was up to 1.5 eV too narrow.", "r²SCAN+U can choose the wrong magnetic order, or give one to a crystal that really has none."], "values": {"formation_energy_eV_per_atom": -1.597, "energy_above_hull_meV_per_atom": 22, "band_gap_eV": 3.27, "gap_is_direct": false, "least_direct_gap_eV": 3.3, "density_g_per_cm3": 3.13, "volume_Å3_per_atom": 22.96, "magnetic_order": "antiferromagnetic", "kind_of_order_is_decided_in_this_method": true, "net_moment_μB_per_formula_unit": 0.0, "dimensions_of_bonding": 3, "is_polar": true, "nearest_neighbours_Å": {"In–Cl": 2.52, "Mn–Cl": 2.52, "Li–Cl": 2.53}, "neighbours": {"Li": "6 Cl (2 at 2.53, 2 at 2.54 and 2 at 2.61 Å) [LiCl₆ octahedron, angles 84 to 96°]", "Mn": "6 Cl (2 at 2.52, 2 at 2.53 and 2 at 2.59 Å) [MnCl₆ octahedron, angles 82 to 96°]", "In": "6 Cl (4 at 2.52 and 2 at 2.57 Å) [InCl₆ octahedron, angles 83 to 96°]", "Cl1": "1 In at 2.52 Å, 1 Mn at 2.53 Å and 1 Li at 2.61 Å", "Cl2": "1 Mn at 2.52 Å, 1 Li at 2.54 Å and 1 In at 2.57 Å", "Cl3": "1 In at 2.52 Å, 1 Li at 2.53 Å and 1 Mn at 2.59 Å"}, "shortest_distances_of_other_pairs_Å": {"Li–Mn": 3.74, "Li–In": 3.75, "Mn–In": 3.8}, "lowest_mixture_of_other_formulas": [{"formula": "InCl3", "space_group": "C2/m", "share_of_atoms": 0.444, "formation_energy_eV_per_atom": -1.381, "structure_is_by_analogy": true}, {"formula": "Li2MnCl4", "space_group": "Imma", "share_of_atoms": 0.389, "formation_energy_eV_per_atom": -1.883, "structure_is_from": "the Materials Project"}, {"formula": "MnCl2", "space_group": "R-3m", "share_of_atoms": 0.167, "formation_energy_eV_per_atom": -1.637, "structure_is_from": "the Materials Project"}], "energy_above_that_mixture_meV_per_atom": 22}, "structure": {"cell": {"a": 6.051, "c": 11.29}, "sites": [["Li", "2a", 0, 0, 0], ["Mn", "2a", 0, 0, 0.3312], ["In", "2a", 0, 0, 0.6675], ["Cl", "4c", 0.1951, 0.1951, 0.5001], ["Cl", "4c", 0.1995, 0.1995, 0.1664], ["Cl", "4c", 0.1974, 0.1974, 0.8328]], "relaxed_in": "r²SCAN+U (U = 1.7 eV on Mn)", "before_relaxation": {"source": "a calculated one from the Alexandria database", "space_group": "P4_2nm", "cell": {"a": 6.117, "c": 11.32}, "sites": [["Li", "2a", 0, 0, 0], ["Mn", "2a", 0, 0, 0.3302], ["In", "2a", 0, 0, 0.6678], ["Cl", "4c", 0.1925, 0.1925, 0.4977], ["Cl", "4c", 0.1968, 0.1968, 0.168], ["Cl", "4c", 0.1979, 0.1979, 0.8328]]}}, "notes_on_the_results": {"notes": ["Through its 6 Cl, Li shares edges with 1 Mn and 1 In, and corners with 4 Mn and 4 In. Through its 6 Cl, Mn shares edges with 1 Li and 1 In, and corners with 4 Li and 4 In. Through its 6 Cl, In shares edges with 1 Li and 1 Mn, and corners with 4 Li and 4 Mn.", "Occupations of the d shells' natural orbitals, out of 1 for each spin, with U = 1.7 eV on Mn: Mn, majority 1.00 × 3, 0.99 × 2 and minority 0.10, 0.08, 0.02 × 3."]}, "run_times": {"relaxation_and_ground_state": ["The learned potential PET-OMat, first guess at the structure, which DFT may not use (18 atoms): 9 s on 4 vCPUs (Intel Xeon).", "r²SCAN+U single point, 7 runs (spin-polarised): from 22 s to 30 s (both of those: 36 atoms, 16 k-points, light settings) on 4 vCPUs (Intel Xeon), summing to 3.0 min.", "r²SCAN+U single point, 8 runs (spin-polarised): from 13 s (36 atoms, 16 k-points, light settings) to 70 s (36 atoms, 64 k-points) on 16 vCPUs (Intel Xeon), summing to 4.0 min.", "r²SCAN+U relaxation (18 atoms, 32 k-points, spin-polarised, 4 steps): 16 s on 16 vCPUs (Intel Xeon).", "r²SCAN+U single point with band energies, 3 runs (36 atoms, 64 k-points, spin-polarised): from 2.5 min (bands at 63 k-points) to 3.5 min (bands at 36 k-points) on 16 vCPUs (Intel Xeon), summing to 8.6 min.", "Together these used 3.7 vCPU-hours."]}}